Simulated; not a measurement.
{"formula": "Li2Sc2PdPtAl2", "space_group": "P-4m2", "property": "plasma frequency and Fermi velocity", "method": {"name": "r²SCAN", "program": "The DFT code and BoltzTraP2 26.3.1", "known_error": "In our tests on 28 metals, its plasma frequencies missed the measured ones by 13% in the median and were mostly too high, most of all in the magnets Fe and FeSn, at 1.7 and 2.6 times the measured."}, "notes": ["BoltzTraP2 interpolated the bands from 990 irreducible k-points. The sums over the Fermi surface are at 300 K, without spin–orbit coupling. The plasma frequency is Drude's, unscreened. All electrons are taken to have one mean free path λ, which isn't calculated. Correlations that make electrons heavier are left out."], "values": {"plasma_frequency_eV": 3.72, "rms_fermi_velocity_1e5_m_per_s": 3.37, "resistivity_times_mean_free_path_1e-16_ohm_m2": 12.6, "lowest_plasma_frequency_eV": 3.61, "highest_plasma_frequency_eV": 3.78, "resistivity_times_mean_free_path_along_best_axis_1e-16_ohm_m2": 12.3, "resistivity_times_mean_free_path_along_worst_axis_1e-16_ohm_m2": 13.3}, "structure": {"cell": {"a": 4.476, "c": 6.335}, "sites": [["Li", "1a", 0, 0, 0], ["Li", "1c", 0.5, 0.5, 0.5], ["Sc", "2g", 0, 0.5, 0.251], ["Pd", "1b", 0.5, 0.5, 0], ["Pt", "1d", 0, 0, 0.5], ["Al", "2g", 0, 0.5, 0.7456]], "relaxed_in": "r²SCAN", "starting_structure": "a calculated one from the Open Quantum Materials Database"}, "ground_state": {"method": "r²SCAN", "program": "dft", "energy_above_hull_meV_per_atom": 0, "magnetic_order": "none"}, "notes_on_the_results": {"notes": ["The plasma frequency is 3.78 eV in the ab plane and 3.61 along c, with a root mean square of 3.72. On their own k-mesh, these sums have 0.74 states per eV and atom at the Fermi level.", "The resistivity times λ is 12.3 × 10⁻¹⁶ Ω m² in the ab plane and 13.3 along c, with a harmonic mean of 12.6."]}, "run_times": {"this_property": ["r²SCAN single point with band energies, 2 runs (8 atoms, 384 k-points): 21 s (bands at 168 k-points) and 24 s (bands at 72 k-points) on 4 vCPUs (Intel Xeon).", "r²SCAN single point with band energies, 5 runs (8 atoms, 384 k-points): from 7 s (bands at 320 k-points) to 21 s (bands at 990 k-points) on 16 vCPUs, summing to 74 s.", "BoltzTraP2, band interpolation and Boltzmann transport, 4 runs (8 atoms, 4 bands): from 4 s (72 irreducible k-points) to 10 s (990 irreducible k-points) on 4 vCPUs (AMD EPYC), summing to 23 s.", "Together these used 24 vCPU-minutes."]}}